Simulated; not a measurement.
{"formula": "C13H12F3N5", "space_group": "P-1", "property": "band gap", "method": {"name": "HSE06, without phonons or spin–orbit coupling, but for the values that name the coupling", "program": "dft", "known_error": ""}, "notes": ["Coordinates of k are in the reciprocal axes of the conventional cell."], "structure": {"cell": {"a": 7.046, "b": 8.838, "c": 10.374, "alpha": 85.51, "beta": 77.98, "gamma": 88.29}, "sites": [["C", "2i", -0.0004, 0.3175, 0.0811], ["C", "2i", 0.0739, 0.1722, 0.9168], ["C", "2i", 0.1493, 0.685, 0.9893], ["C", "2i", 0.1881, 0.0661, 0.8266], ["C", "2i", 0.274, 0.4081, 0.6357], ["C", "2i", 0.2952, 0.8243, 0.5269], ["C", "2i", 0.3065, 0.1068, 0.1916], ["C", "2i", 0.3309, 0.1946, 0.0574], ["C", "2i", 0.3416, 0.4524, 0.7442], ["C", "2i", 0.3584, 0.6827, 0.3245], ["C", "2i", 0.3921, 0.3185, 0.5471], ["C", "2i", 0.4241, 0.7265, 0.4335], ["C", "2i", 0.4746, 0.5931, 0.2354], ["H", "2i", 0.105, 0.0398, 0.7541], ["H", "2i", 0.1314, 0.4449, 0.6217], ["H", "2i", 0.2048, 0.1658, 0.266], ["H", "2i", 0.2214, 0.9609, 0.8807], ["H", "2i", 0.2531, -0.0072, 0.1882], ["H", "2i", 0.2171, 0.7185, 0.3069], ["H", "2i", 0.3258, 0.1153, 0.7744], ["H", "2i", 0.3412, 0.2847, 0.4622], ["H", "2i", 0.3999, 0.3034, 0.058], ["H", "2i", 0.4216, 0.1328, -0.0203], ["H", "2i", 0.4452, 0.0978, 0.2224], ["H", "2i", 0.4243, 0.5586, 0.1507], ["N", "2i", 0.0458, 0.5937, 0.82], ["N", "2i", 0.1024, 0.7763, 0.092], ["N", "2i", 0.1444, 0.2256, 0.0201], ["N", "2i", 0.2255, 0.5442, 0.8344], ["N", "2i", 0.2943, 0.5961, 0.9349], ["F", "2i", 0.1066, 0.7875, 0.5442], ["F", "2i", 0.3048, 0.9734, 0.4842], ["F", "2i", 0.3405, 0.8144, 0.6473]], "relaxed_in": "r²SCAN+rVV10", "starting_structure": "a measured one from the Crystallography Open Database"}, "values": {"band_gap_eV": 3.52, "gap_type": "direct", "valence_top_at": "zone-boundary point k = (0.5, 0.5, 0.5)", "conduction_bottom_at": "zone-boundary point k = (0.5, 0.5, 0.5)", "least_direct_gap_eV": 3.52, "band_gap_with_spin_orbit_eV": 3.53}, "ground_state": {"method": "r²SCAN+rVV10", "program": "dft", "energy_above_hull_meV_per_atom": 320, "band_gap_eV": 2.85, "magnetic_order": "none"}, "notes_on_the_results": {"notes": ["The valence bands are as high at the zone-boundary point k = (0, 0.5, 0), to within 0.01 eV.", "The gap with spin–orbit coupling is HSE06's, plus the 0.01 eV that the coupling adds to the gap in r²SCAN on this structure.", "The remaining notes are on the crystal's structure and ground state.", "Its volume ends 8% smaller than in the measured structure from which it began. The calculation leaves out thermal and zero-point expansion."]}, "run_times": {"this_property": ["HSE06 single point with band energies (66 atoms, 18 k-points, bands at 6 k-points): 57 s on 32 vCPUs (Intel Xeon).", "r²SCAN single point, 2 runs (66 atoms): 17 s (18 k-points) and 28 s (72 k-points) on 16 vCPUs (Intel Xeon).", "r²SCAN single point with band energies, 2 runs (66 atoms, 18 k-points): 21 s (bands at 15 k-points) and 37 s (bands at 82 k-points) on 16 vCPUs (Intel Xeon).", "r²SCAN+SOC single point with band energies (66 atoms, 18 k-points, with a search for the band edges over many further k-points): 19 s on 16 vCPUs (AMD EPYC).", "Together these used 63 vCPU-minutes.", "Of these, the runs added for a study of the band edges with spin–orbit coupling (methods run: r²SCAN, r²SCAN+SOC) used 33 vCPU-minutes.", "A calculation may also rest on runs that weren't added for it."]}}